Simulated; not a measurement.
{"material": "amorphous SiO₂/largely crystalline HfO₂ with an oxide layer of 50% La and 50% Tm", "family": "dipole layers between amorphous silica and largely crystalline hafnia", "design": {"dopant": "La", "codopant": "Tm", "share": 50}, "added_cations_1e14_per_cm2": {"La": 3.63, "Tm": 3.63}, "method": "Learned potentials made this structure. NEP89 quenched the two films, and PET-MAD relaxed them, and then, with every mass set to 25 u, melted the middle of the stack at 5000 K, held it at 3200 K for 4.5 ps, cooled it to 1400 K in 9 ps and then to 100 K, and relaxed it. r²SCAN in our DFT code at 500 eV (PAW, Γ point, dipole correction) then relaxed it for up to 12 steps, towards 0.12 eV/Å. Atoms tagged 0 stayed where the potentials put them, and those tagged 2 moved as one body. The undoped stacks' and crystalline oxides' values were calculated beforehand in our DFT code, with the same PAW files. A threshold shift is the vacuum step of a blank, which is the same stack with a layer of HfO₂, less this stack's. The learned potential is poor for open 4f shells, so it melted Lu in place of Tm, and only the DFT relaxation tells the two apart. There Tm is trivalent, with its 4f electrons held in the core, so their levels are left out of the gap.", "check_against_measurements": "This method missed its check: for six elements, differences between mean shifts were 0.32 V off, where 0.25 was allowed and predicting no change gives 0.44. That supports a large change's direction, and not its size. The other quantities are unchecked. No measured shift was compared for Tm.", "limits": "There is no silicon channel, gate metal or fixed charge, and the layer was put at the interface by hand. The potentials have no explicit long-range electrostatics. PET-MAD's energies favour large dipoles more than r²SCAN's do, so it probably exaggerates differences between layers. The slab's free faces can set its gap. The melt's height is fixed by an assumed volume for each oxide, which the added thickness mostly repeats.", "note": "This is one small glass. Its step scatters from glass to glass by 0.6 to 1.2 V, depending on the layer, so only the mean of many is a prediction. A state's shares are as our DFT code divides it among the atoms, and another division would give other shares.", "caution": "Some of these results are doubtful; see the notes after them.", "zero_of_the_shifts": "The blank only adds HfO₂ to HfO₂, which should shift nothing, yet its vacuum step lies 0.26 ± 0.05 V from that of the stack with no layer, for an unknown cause. So the zero of these shifts is unsure by about that much, and those from the blank were mostly more negative than the measured ones.", "threshold_shift_of_all_cells_V": {"mean": -0.441, "standard_error": 0.075, "cells": 128, "mean_from_the_stack_with_no_layer": -0.177}, "r2SCAN": {"vacuum_step_hafnia_less_silica_eV": 0.125, "slab_gap_eV": 3.704, "highest_filled_state_shares": {"Si": 0.0, "O": 0.94, "Hf": 0.03, "La": 0.0, "Tm": 0.02}, "lowest_empty_state_shares": {"Si": 0.2, "O": 0.6, "Hf": 0.01, "La": 0.17, "Tm": 0.01}, "threshold_shift_V": -1.544, "largest_force_left_eV_per_angstrom": 0.117, "dopants": {"La": {"effective_coordination_number": 5.72, "oxygen_bond_angstrom": 2.467, "share_of_its_oxygens_on_Si": 0.62, "share_of_its_oxygens_on_Hf": 0.57}, "Tm": {"effective_coordination_number": 5.99, "oxygen_bond_angstrom": 2.257, "share_of_its_oxygens_on_Si": 0.29, "share_of_its_oxygens_on_Hf": 0.76}}, "Si_O_Si_bridges": 40, "oxygens_on_one_Si": 16, "O_O_bonds": 0}, "structure_from_the_learned_potentials": {"cell_angstrom": [10.5, 10.5, 29.0], "elements": "Si O O Si Si Si Si O O Si Si O Si O O O O O O Si O O Si O O O O Si O Si O Si O O O O O O Si O O O Si O Si O Si Si O Si O Si Si O O Si O O O O O O O Si O Si O O O O O O O O O Hf Hf Hf O O O Hf O Hf O Hf O Hf Hf Hf O O O Hf O O Hf Hf O O Hf Hf O O O Hf O O Hf O O Hf O O O O O Hf Hf O O Hf O O Hf O O Hf Hf O O O O O O O O O O O Hf O O O La La La Tm O O O Tm O O O O Tm O La O Tm O O O", "tags": "00011000001101010111011001100101111101110100111110001101111001001010101012121222221222212211211211212121112211121121212211221222211121121121112211111111111111111111", "positions_angstrom": [[0.76, 0.581, 5.9], [4.452, 4.374, 8.066], [8.65, 3.185, 6.789], [4.843, 5.943, 16.015], [9.832, 5.568, 10.188], [4.683, 7.5, 6.599], [5.706, 1.906, 5.992], [0.191, 9.733, 6.607], [2.17, 0.05, 5.248], [8.631, 1.666, 6.2], [7.128, 6.824, 10.768], [4.511, 8.275, 10.591], [9.533, 9.768, 7.749], [9.673, 3.015, 13.879], [4.379, 6.017, 5.987], [1.742, 4.669, 13.404], [1.183, 1.844, 6.825], [1.253, 1.594, 10.554], [0.29, 5.139, 11.404], [8.555, 2.336, 12.91], [5.341, 3.475, 5.728], [5.721, 10.211, 9.393], [6.226, 4.302, 11.915], [3.704, 10.429, 7.502], [3.813, 7.754, 7.955], [5.552, 10.252, 12.123], [10.332, 7.094, 9.716], [9.352, 4.511, 7.393], [2.787, 3.875, 6.089], [0.589, 5.748, 12.951], [4.206, 8.718, 5.609], [3.534, 10.401, 15.324], [10.359, 9.711, 9.12], [5.698, 4.104, 10.362], [7.463, 1.442, 13.729], [7.04, 8.421, 11.15], [7.197, 1.58, 5.45], [6.89, 6.794, 9.162], [4.266, 4.501, 9.688], [5.164, 4.032, 13.095], [8.646, 0.603, 7.442], [3.24, 3.604, 10.638], [1.56, 3.396, 7.037], [2.054, 3.38, 8.582], [3.522, 7.565, 9.526], [5.081, 6.454, 17.595], [0.526, 8.546, 10.028], [2.467, 2.415, 9.838], [2.088, 8.253, 9.797], [7.62, 7.162, 7.748], [9.89, 1.242, 5.207], [4.726, 0.668, 8.533], [5.675, 9.4, 10.818], [1.45, 7.206, 12.852], [8.622, 8.436, 7.745], [0.352, 0.694, 11.614], [6.192, 6.018, 11.851], [3.675, 1.383, 9.529], [5.228, 7.037, 14.9], [9.582, 4.357, 8.989], [0.354, 4.46, 6.758], [0.371, 9.474, 11.419], [4.675, 0.869, 5.273], [4.265, 4.461, 6.442], [0.508, 8.612, 15.738], [3.661, 10.243, 5.877], [3.674, 6.006, 9.992], [8.454, 5.859, 7.164], [9.46, 9.676, 13.95], [5.608, 1.663, 7.61], [7.626, 3.502, 12.137], [6.298, 7.531, 6.861], [5.081, 5.224, 20.068], [6.75, 1.617, 23.791], [0.27, 1.288, 15.752], [5.311, 1.616, 22.265], [3.872, 10.381, 19.664], [0.067, 5.111, 22.261], [6.424, 10.364, 21.978], [9.194, 5.11, 23.729], [3.898, 6.871, 21.786], [0.062, 1.615, 22.262], [5.027, 8.476, 19.986], [5.309, 8.617, 22.271], [3.896, 10.369, 21.783], [7.897, 10.364, 23.363], [9.156, 3.355, 21.778], [2.103, 4.951, 17.201], [7.9, 6.863, 23.363], [7.9, 3.36, 23.361], [9.862, 6.138, 13.9], [2.523, 8.848, 19.42], [3.938, 8.621, 23.743], [6.801, 5.107, 17.959], [5.762, 3.324, 18.355], [9.15, 6.865, 21.778], [0.871, 9.066, 13.756], [9.436, 0.013, 19.628], [1.498, 8.616, 23.79], [10.463, 5.179, 20.153], [2.647, 6.865, 23.368], [6.69, 1.5, 18.431], [6.433, 3.364, 21.97], [0.278, 10.407, 18.036], [9.988, 8.621, 20.193], [9.61, 3.332, 19.727], [1.183, 3.363, 21.97], [6.755, 5.112, 23.791], [1.673, 1.703, 17.325], [3.283, 1.496, 14.947], [8.171, 1.779, 19.685], [2.649, 3.363, 23.364], [1.158, 0.626, 13.007], [2.572, 6.975, 17.722], [1.176, 6.865, 21.977], [0.079, 1.556, 20.244], [1.174, 10.366, 21.977], [9.257, 6.76, 19.583], [2.645, 10.366, 23.367], [9.19, 8.615, 23.733], [2.688, 1.434, 19.219], [3.785, 6.798, 19.534], [3.94, 1.616, 23.739], [3.905, 3.362, 21.782], [4.006, 3.341, 19.48], [6.425, 6.866, 21.98], [1.503, 5.113, 23.79], [0.061, 8.616, 22.263], [5.316, 5.113, 22.266], [10.21, 7.494, 17.963], [0.092, 2.91, 18.026], [8.16, 4.632, 19.3], [9.146, 10.366, 21.776], [5.154, 1.613, 20.177], [1.468, 3.35, 15.963], [6.75, 8.614, 23.793], [3.196, 3.18, 17.586], [8.205, 5.109, 16.541], [1.497, 1.619, 23.792], [7.491, 1.963, 16.616], [1.407, 8.616, 17.72], [7.513, 7.0, 18.617], [3.943, 5.114, 23.735], [9.19, 1.61, 23.736], [3.701, 6.093, 13.269], [7.076, 9.531, 13.756], [5.653, 2.434, 15.106], [9.41, 10.228, 16.212], [5.737, 4.601, 16.037], [5.177, 10.257, 15.34], [0.294, 5.362, 16.589], [9.677, 3.507, 16.123], [8.021, 10.192, 18.178], [9.395, 1.405, 11.775], [2.8, 9.355, 14.315], [5.232, 0.108, 18.152], [9.419, 6.828, 15.926], [2.697, 4.994, 19.263], [6.264, 8.673, 17.451], [7.922, 8.57, 15.843], [1.433, 2.507, 14.114], [3.326, 5.5, 15.608], [2.715, 10.237, 16.792], [8.469, 5.978, 10.944]]}, "structure_after_r2SCAN": {"cell_angstrom": [10.5, 10.5, 29.0], "elements": "Si O O Si Si Si Si O O Si Si O Si O O O O O O Si O O Si O O O O Si O Si O Si O O O O O O Si O O O Si O Si O Si Si O Si O Si Si O O Si O O O O O O O Si O Si O O O O O O O O O Hf Hf Hf O O O Hf O Hf O Hf O Hf Hf Hf O O O Hf O O Hf Hf O O Hf Hf O O O Hf O O Hf O O Hf O O O O O Hf Hf O O Hf O O Hf O O Hf Hf O O O O O O O O O O O Hf O O O La La La Tm O O O Tm O O O O Tm O La O Tm O O O", "tags": "00011000001101010111011001100101111101110100111110001101111001001010101012121222221222212211211211212121112211121121212211221222211121121121112211111111111111111111", "positions_angstrom": [[0.76, 0.581, 5.9], [4.452, 4.374, 8.066], [8.65, 3.185, 6.789], [5.322, 6.078, 15.785], [9.948, 5.59, 10.117], [4.683, 7.5, 6.599], [5.706, 1.906, 5.992], [0.191, 9.733, 6.607], [2.17, 0.05, 5.248], [8.631, 1.666, 6.2], [7.254, 6.817, 10.742], [4.592, 8.278, 10.617], [9.533, 9.768, 7.749], [10.077, 3.056, 13.617], [4.379, 6.017, 5.987], [2.145, 4.789, 13.138], [1.183, 1.844, 6.825], [1.254, 1.607, 10.432], [0.523, 5.152, 11.212], [8.811, 2.422, 12.81], [5.341, 3.475, 5.728], [5.735, 10.169, 9.319], [6.39, 4.256, 11.872], [3.704, 10.429, 7.502], [3.813, 7.754, 7.955], [5.779, 10.324, 12.033], [10.439, 7.094, 9.566], [9.352, 4.511, 7.393], [2.787, 3.875, 6.089], [0.956, 5.802, 12.699], [4.206, 8.718, 5.609], [4.059, 10.269, 14.98], [10.392, 9.714, 9.087], [5.774, 4.074, 10.339], [7.746, 1.616, 13.729], [7.146, 8.418, 11.058], [7.197, 1.58, 5.45], [6.934, 6.735, 9.154], [4.336, 4.494, 9.7], [5.389, 3.963, 13.082], [8.646, 0.603, 7.442], [3.297, 3.586, 10.614], [1.56, 3.396, 7.037], [2.054, 3.38, 8.582], [3.597, 7.568, 9.544], [5.596, 6.587, 17.347], [0.607, 8.537, 9.952], [2.5, 2.419, 9.81], [2.173, 8.282, 9.756], [7.62, 7.162, 7.748], [9.89, 1.242, 5.207], [4.726, 0.668, 8.533], [5.779, 9.409, 10.775], [1.769, 7.277, 12.547], [8.622, 8.436, 7.745], [0.475, 0.653, 11.542], [6.34, 5.977, 11.801], [3.704, 1.375, 9.538], [5.683, 7.184, 14.678], [9.582, 4.357, 8.989], [0.354, 4.46, 6.758], [0.459, 9.451, 11.332], [4.675, 0.869, 5.273], [4.265, 4.461, 6.442], [1.072, 8.599, 15.464], [3.661, 10.243, 5.877], [3.771, 6.011, 10.01], [8.454, 5.859, 7.164], [9.93, 9.838, 13.772], [5.608, 1.663, 7.61], [7.858, 3.547, 11.992], [6.298, 7.531, 6.861], [5.957, 5.16, 19.588], [7.62, 1.581, 23.399], [0.916, 1.339, 15.413], [6.182, 1.58, 21.873], [4.67, 10.342, 19.291], [0.937, 5.075, 21.869], [7.294, 10.328, 21.586], [10.064, 5.074, 23.337], [4.768, 6.835, 21.394], [0.932, 1.579, 21.87], [5.813, 8.481, 19.62], [6.179, 8.581, 21.879], [4.766, 10.333, 21.391], [8.767, 10.328, 22.971], [10.026, 3.319, 21.386], [2.575, 4.847, 16.988], [8.77, 6.827, 22.971], [8.77, 3.324, 22.969], [10.243, 6.18, 13.653], [3.337, 8.831, 19.029], [4.808, 8.585, 23.351], [7.394, 5.096, 17.729], [6.52, 3.163, 17.816], [10.02, 6.829, 21.386], [1.289, 9.101, 13.546], [10.251, -0.028, 19.311], [2.368, 8.58, 23.398], [11.253, 5.16, 19.75], [3.517, 6.829, 22.976], [7.556, 1.424, 18.165], [7.303, 3.328, 21.578], [0.973, 10.461, 17.663], [10.963, 8.573, 19.776], [10.437, 3.291, 19.357], [2.053, 3.327, 21.578], [7.625, 5.075, 23.399], [2.437, 1.653, 16.827], [3.687, 1.389, 14.76], [9.0, 1.74, 19.44], [3.519, 3.327, 22.972], [1.534, 0.623, 12.756], [2.983, 6.842, 17.605], [2.046, 6.829, 21.585], [0.922, 1.524, 19.849], [2.044, 10.33, 21.585], [9.979, 6.694, 19.23], [3.515, 10.33, 22.975], [10.06, 8.579, 23.341], [3.533, 1.434, 18.791], [4.447, 6.758, 19.185], [4.81, 1.58, 23.347], [4.775, 3.326, 21.39], [4.775, 3.216, 19.024], [7.295, 6.83, 21.587], [2.373, 5.077, 23.398], [0.931, 8.58, 21.871], [6.186, 5.077, 21.874], [10.732, 7.516, 17.603], [1.087, 3.047, 17.708], [8.968, 4.524, 18.81], [10.016, 10.33, 21.384], [6.013, 1.582, 19.8], [2.14, 3.4, 15.539], [7.62, 8.578, 23.401], [3.998, 3.136, 17.067], [8.714, 5.075, 16.194], [2.368, 1.583, 23.4], [8.659, 1.844, 16.484], [1.975, 8.587, 17.473], [8.176, 6.928, 18.361], [4.814, 5.078, 23.343], [10.06, 1.574, 23.344], [4.008, 6.392, 13.153], [7.511, 9.684, 13.574], [5.85, 2.594, 15.151], [9.931, 10.4, 15.978], [6.241, 4.766, 15.821], [5.684, 10.232, 15.023], [0.814, 5.352, 16.325], [10.216, 3.48, 15.873], [8.724, 10.093, 18.012], [9.508, 1.34, 11.713], [3.322, 9.264, 13.924], [5.986, 0.156, 17.751], [9.895, 6.825, 15.674], [3.516, 4.846, 18.967], [6.934, 8.644, 17.234], [8.474, 8.644, 15.563], [1.911, 2.57, 13.734], [3.802, 5.63, 15.428], [3.326, 10.062, 16.46], [8.65, 6.08, 10.936]]}, "notes_on_the_results": {"known_limit": "Where our DFT code holds a lanthanide's 4f shell in the core, it uses pslibrary's PAW files with an added f projector. That projector was set by agreement with VASP, so a repeat in VASP isn't wholly independent. "}, "run_times": ["melt and quench of 2 cells with the learned potential PET-MAD, 64 runs (164 atoms): 2,121 to 5,505 s each on 4 vCPUs (AMD EPYC, Intel Xeon).", "r²SCAN relaxation in our DFT code, 128 runs (164 atoms): 119 to 1,366 s each on 16 vCPUs (AMD EPYC, Intel Xeon).", "HSE06 single point in our DFT code, 4 runs (164 atoms): 464 to 1,400 s each on 16 vCPUs (AMD EPYC, Intel Xeon)."]}